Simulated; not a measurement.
{"formula": "Tb2Co2I", "space_group": "P6_3/mmc", "property": "phonon spectrum", "method": {"name": "harmonic phonons by finite displacements in r²SCAN", "program": "Our DFT code for the forces and phonopy 4.13 for the interpolation, with our own scripts for the force constants and sums", "known_error": "In our tests on crystals that r²SCAN makes magnetic metals, the highest optical frequency at Γ, without any longitudinal shift, was typically 4% from the measured one and at worst 19% (12 crystals), but it gave a stable ferromagnet (hcp Co) a large imaginary mode in two programs."}, "notes": ["The force constants are from frozen waves at 8 distinct wavevectors, on a superlattice that is at least 15 Å across. The softest waves were calculated again with more k-points.", "The electrons are smeared by 0.15 eV, which weakens any anomaly that comes from the Fermi surface.", "The sums over the modes are given whether or not the crystal survives to each temperature, and leave out anharmonicity, thermal expansion, the electrons' part and the spins' part.", "The sums also lack the part of the 4f electrons that are held in the core.", "The k-points can move a metal's low modes far: in our tests a denser mesh raised one by half in one metal, and made a large imaginary one real in another.", "An instability that the Fermi surface causes between the calculated wavevectors could be missed, as could a weak one to a uniform strain.", "The Debye temperature is that of a Debye spectrum with the same mean frequency, and can lie far from the usual one, which rests on the sound waves.", "The dispersion's lines are in the reciprocal axes of the conventional cell, and run from Γ up to the wave that doubles the primitive cell. A point with * is interpolated, which is least sure for the lowest branches, and can make a real mode imaginary.", "Our tests of these vibrations against measurement had no crystal with a partly filled 4f shell in the core.", "The values leave out spin–orbit coupling.", "The remaining notes are on the crystal's structure and ground state.", "Tb is calculated as trivalent, with its 4f electrons held in the core, so their moment and levels are left out. Its PAW file is pslibrary's, regenerated with an added f projector that was set by agreement with VASP.", "The ground state's values with spin–orbit coupling are our DFT code's without it, plus the changes that VASP finds in r²SCAN, since our DFT code can't add it with our PAW files that hold 4f electrons in the core.", "r²SCAN can give a metal moments that are too large, or that the real one lacks, and can choose the wrong order."], "caution": "The crystal's structure or ground state is in some doubt; see the notes after the results.", "values": {"has_imaginary_modes": false, "highest_frequency_cm-1": 286, "optical_frequencies_at_gamma_cm-1": [28, 28, 40, 40, 55, 57, 57, 61, 61, 67, 67, 80, 88, 116, 123, 124, 124, 124, 124, 134, 137, 167, 167, 255, 255, 256, 256], "frequencies_at_zone_boundary_cm-1": {"A": [17, 17, 17, 17, 34, 34, 49, 49, 49, 49, 65, 65, 65, 65, 87, 87, 120, 120, 124, 124, 124, 124, 134, 134, 168, 168, 255, 255, 255, 255], "M": [66, 70, 70, 71, 75, 78, 78, 79, 81, 87, 87, 88, 99, 101, 101, 106, 109, 110, 118, 119, 130, 132, 135, 135, 213, 214, 246, 247, 272, 272], "L": [68, 68, 72, 72, 76, 76, 77, 77, 86, 86, 87, 87, 100, 100, 103, 103, 110, 110, 118, 118, 131, 131, 135, 135, 214, 214, 246, 246, 272, 272]}, "dispersion_cm-1": {"(ζ, 0, 0)": {"ζ = 0": [0, 0, 0, 28, 28, 40, 40, 55, 57, 57, 61, 61, 67, 67, 80, 88, 116, 123, 124, 124, 124, 124, 134, 137, 167, 167, 255, 255, 256, 256], "ζ = 1/4": [43, 45, 52, 53, 59, 70, 70, 74, 76, 78, 80, 85, 88, 91, 93, 93, 102, 105, 125, 125, 132, 132, 155, 158, 166, 168, 262, 263, 268, 268], "ζ = 1/2": [66, 70, 70, 71, 75, 78, 78, 79, 81, 87, 87, 88, 99, 101, 101, 106, 109, 110, 118, 119, 130, 132, 135, 135, 213, 214, 246, 247, 272, 272]}, "(ζ, ζ, 0)": {"ζ = 0": [0, 0, 0, 28, 28, 40, 40, 55, 57, 57, 61, 61, 67, 67, 80, 88, 116, 123, 124, 124, 124, 124, 134, 137, 167, 167, 255, 255, 256, 256], "ζ = 1/3*": [72, 72, 75, 75, 80, 80, 89, 93, 93, 93, 96, 96, 98, 98, 98, 103, 108, 108, 110, 110, 115, 116, 141, 142, 227, 227, 227, 227, 286, 286], "ζ = 1/2": [66, 70, 70, 71, 75, 78, 78, 79, 81, 87, 87, 88, 99, 101, 101, 106, 109, 110, 118, 119, 130, 132, 135, 135, 213, 214, 246, 247, 272, 272]}, "(0, 0, ζ)": {"ζ = 0": [0, 0, 0, 28, 28, 40, 40, 55, 57, 57, 61, 61, 67, 67, 80, 88, 116, 123, 124, 124, 124, 124, 134, 137, 167, 167, 255, 255, 256, 256], "ζ = 1/4*": [9, 9, 18, 24, 24, 44, 44, 48, 54, 54, 63, 63, 66, 66, 83, 88, 117, 122, 124, 124, 124, 124, 134, 136, 167, 167, 255, 255, 255, 255], "ζ = 1/2": [17, 17, 17, 17, 34, 34, 49, 49, 49, 49, 65, 65, 65, 65, 87, 87, 120, 120, 124, 124, 124, 124, 134, 134, 168, 168, 255, 255, 255, 255]}}, "density_of_states": {"bin_width_cm-1": 20, "percent_of_modes": [0, 2, 6, 20, 21, 14, 13, 3, 2, 2, 3, 1, 5, 7, 1]}, "mean_frequency_cm-1": 123, "mean_frequency_by_element_cm-1": {"Tb": 90, "Co": 175, "I": 82}, "debye_temperature_of_the_mean_frequency_K": 235, "widest_gap_cm-1": 0, "zero_point_energy_meV_per_atom": 22.8, "vibrational_free_energy_meV_per_atom": {"50 K": 22, "100 K": 15, "200 K": -11, "298 K": -49, "600 K": -209, "1000 K": -481}, "vibrational_entropy_J_per_K_mol_atoms": {"50 K": 6.5, "100 K": 17.4, "200 K": 32.2, "298 K": 41.7, "600 K": 58.8, "1000 K": 71.4}, "isochoric_heat_capacity_J_per_K_mol_atoms": {"50 K": 11.7, "100 K": 19.1, "200 K": 23.1, "298 K": 24.1, "600 K": 24.7, "1000 K": 24.9}, "isochoric_specific_heat_at_298_K_J_per_g_K": 0.214, "mean_on_site_force_constant_N_per_m": {"Tb": 84, "Co": 124, "I": 52}, "rms_displacement_along_one_axis_at_298_K_Å": {"Tb": 0.093, "Co": 0.095, "I": 0.104}, "rms_displacement_along_one_axis_at_0_K_Å": {"Tb": 0.036, "Co": 0.045, "I": 0.042}, "rms_displacement_by_axis_at_298_K_Å": {"Tb": {"c": 0.085, "perpendicular to c": 0.096}, "Co": {"c": 0.12, "perpendicular to c": 0.08}, "I": {"c": 0.103, "perpendicular to c": 0.104}}}, "structure": {"cell": {"a": 3.988, "c": 16.987}, "sites": [["Tb", "4e", 0, 0, 0.105], ["Co", "4f", "1/3", "2/3", 0.5041], ["I", "2c", "1/3", "2/3", 0.25]], "relaxed_in": "r²SCAN", "starting_structure": "a calculated one from the Materials Project"}, "ground_state": {"method": "r²SCAN", "program": "our DFT code", "energy_above_hull_meV_per_atom": 0, "magnetic_order_without_4f_moments": "ferromagnetic", "kind_of_order_is_decided_in_this_method": false}, "notes_on_the_results": {"notes": ["The zone's boundary is listed only where a wave doubles the cell. The softest mode there has 60% of its kinetic energy on Tb, 22% on Co and 19% on I, and moves the atoms mostly perpendicular to c.", "The spectrum has no gap wider than 6 cm⁻¹.", "The forces are those of its calculated ferromagnetic order at 0 K.", "The remaining notes are on the crystal's structure and ground state.", "The magnetic order is undecided, since the lowest states are too close to rank with confidence."]}, "run_times": {"this_property": ["Our DFT code, r²SCAN single point, 39 runs (spin-polarised): from 69 s (10 atoms, 1,600 k-points) to 50 min (40 atoms, 192 k-points) on 16 vCPUs, summing to 13 h.", "Our DFT code, r²SCAN single point, 3 runs (20 atoms, 800 k-points, spin-polarised): 12 to 15 min each on 32 vCPUs (Intel Xeon), summing to 42 min.", "phonopy, phonon spectrum and thermal properties from given force constants (10 atoms): 1 s on 4 vCPUs (AMD EPYC).", "phonopy, phonon density of states from given force constants (10 atoms): 2 s on 4 vCPUs (AMD EPYC).", "phonopy, phonon dispersion from given force constants (10 atoms): 2 s on 4 vCPUs (AMD EPYC).", "Together these used 238 vCPU-hours."]}}